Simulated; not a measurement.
{"formula": "Ba2SrZn", "space_group": "P4/mmm", "property": "relaxed structure and formation energy", "method": {"name": "r²SCAN", "program": "dft", "known_error": "On alloys and other crystals with few anions or none in our tests, it missed measured formation enthalpies by 0.05 eV per atom and volumes by 1.5% on average. Its competing phases and elements may have used any of our builds. Put on one zero, their energies agreed within 0.13 meV per atom in nine of ten, but about one magnetic run in fifty ended in another state."}, "notes": ["A learned potential took the relaxation's first steps, and DFT finished it. No distortion of lower symmetry was looked for, except any that an order of spins or orbitals brings, so the crystal may be unstable against one.", "The hull is built from a list of measured and predicted phases of these elements, in the same method. Most of those were relaxed by a learned potential and then loosely by DFT, which in a few left the potential's cell as it was.", "The states at the Fermi level are averaged over about 0.1 eV.", "The formation energy is relative to bcc Ba, fcc Sr (ferromagnetic in r²SCAN, unlike the real metal; the moments lower that metal by about 8 meV per Sr atom) and hcp Zn.", "Our list of phases has no other structure of this formula, so none was compared.", "r²SCAN can give a metal moments that are too large, or that the real one lacks, and can choose the wrong order."], "caution": "Some of these results are doubtful; see the notes after them.", "values": {"formation_energy_eV_per_atom": -0.104, "energy_above_hull_meV_per_atom": 9, "cohesive_energy_eV_per_atom": 1.94, "band_gap_eV": 0.0, "states_at_fermi_level_per_eV_per_atom": 0.87, "unenhanced_sommerfeld_coefficient_mJ_per_K2_per_mol_of_atoms": 2.05, "density_g_per_cm3": 3.75, "volume_Å3_per_atom": 47.37, "magnetic_order": "ferromagnetic", "kind_of_order_is_decided_in_this_method": false, "net_moment_μB_per_formula_unit": 0.54, "dimensions_of_bonding": 3, "is_polar": false, "nearest_neighbours_Å": {"Ba–Zn": 3.52, "Sr–Sr": 4.18}, "neighbours": {"Ba": "4 Zn at 3.52 Å, 5 Ba (1 at 3.81 and 4 at 4.18 Å) and 4 Sr at 4.60 Å", "Sr": "4 Sr at 4.18 Å and 8 Ba at 4.60 Å [cuboctahedron]", "Zn": "8 Ba at 3.52 Å [cube]"}, "lowest_mixture_of_other_formulas": [{"formula": "Ba2Zn", "space_group": "I4/mmm", "share_of_atoms": 0.729, "formation_energy_eV_per_atom": -0.149, "structure_is_from": "the Materials Project"}, {"formula": "BaSr17", "space_group": "C2/m", "share_of_atoms": 0.257, "formation_energy_eV_per_atom": -0.006, "structure_is_by_analogy": true}, {"formula": "SrZn", "space_group": "Pnma", "share_of_atoms": 0.014, "formation_energy_eV_per_atom": -0.201, "structure_is_from": "the Materials Project"}], "energy_above_that_mixture_meV_per_atom": 9}, "structure": {"cell": {"a": 4.18, "c": 10.844}, "sites": [["Ba", "2g", 0, 0, 0.3245], ["Sr", "1c", 0.5, 0.5, 0], ["Zn", "1d", 0.5, 0.5, 0.5]], "relaxed_in": "r²SCAN", "before_relaxation": {"source": "a calculated one from the Alexandria database", "space_group": "P4/mmm", "cell": {"a": 4.193, "c": 10.63}, "sites": [["Ba", "2g", 0, 0, 0.317], ["Sr", "1c", 0.5, 0.5, 0], ["Zn", "1d", 0.5, 0.5, 0.5]]}}, "notes_on_the_results": {"notes": ["The relaxed crystal is itself among the listed phases, one from Alexandria.", "The magnetic order is undecided, since no order with opposed spins was tried."]}, "run_times": {"relaxation_and_ground_state": ["The learned potential PET-MAD, first guess at the structure, which DFT may not use (4 atoms): 15 s on 4 vCPUs (Intel Xeon).", "r²SCAN single point, 4 runs (4 atoms): from 6 s (196 k-points, light settings) to 14 s (64 k-points, spin-polarised) on 4 vCPUs (AMD EPYC), summing to 42 s.", "r²SCAN relaxation (4 atoms, 196 k-points, spin-polarised, 6 steps): 30 s on 4 vCPUs (AMD EPYC).", "r²SCAN relaxation, 2 runs (4 atoms, 1,152 k-points): 20 s (5 steps) and 35 s (spin-polarised, 4 steps) on 16 vCPUs (AMD EPYC).", "r²SCAN single point with band energies (4 atoms, 1,152 k-points, bands at 115 k-points, spin-polarised): 24 s on 16 vCPUs (AMD EPYC).", "Together these used 27 vCPU-minutes."]}}